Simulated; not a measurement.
{"formula": "Na3MnGa3O8", "space_group": "R-3m", "property": "altermagnetism and spin splitting", "method": {"name": "r²SCAN+U (U = 1.7 eV on Mn)", "program": "dft", "known_error": "Its classing of a given order agreed with a second analysis for all 137 antiferromagnets in our tests, so it is as sure as the calculated order and structure."}, "notes": ["These values belong to the calculated collinear order, which may well not be the real one, and another order would have others.", "The remaining notes are on the crystal's structure and ground state.", "In our tests on oxides, the gap in r²SCAN with a U missed measured ones by 0.5 eV on average, and was about as often too wide as too narrow.", "r²SCAN+U can choose the wrong magnetic order, or give one to a crystal that really has none."], "values": {"is_altermagnet": false, "largest_spin_moment_within_a_sphere_μB": 2.69}, "structure": {"cell": {"a": 5.876, "c": 16.187}, "sites": [["Na", "9d", 0.5, 0, 0.5], ["Mn", "3a", 0, 0, 0], ["Ga", "9e", 0.5, 0, 0], ["O", "6c", 0, 0, 0.2691], ["O", "18h", 0.1601, 0.8399, 0.0632]], "relaxed_in": "r²SCAN+U (U = 1.7 eV on Mn)", "starting_structure": "a calculated one from the Alexandria database"}, "ground_state": {"method": "r²SCAN+U", "program": "dft", "energy_above_hull_meV_per_atom": 0, "magnetic_order": "antiferromagnetic"}, "notes_on_the_results": {"notes": ["In the calculated order, spins are opposed in 2/3 of the Mn–Mn pairs at 5.88 Å and in 2/3 at 6.37 Å. The real crystal's pattern can be another.", "It isn't an altermagnet, since a translation takes one spin's atoms to the other's, which makes the two spins' bands the same at every k-point. None of the orders that were searched is one."]}}